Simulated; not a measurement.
{"formula": "NiZr6Br15", "space_group": "Im-3m", "property": "electric field gradients and quadrupole couplings", "method": {"name": "r²SCAN+rVV10", "program": "dft", "known_error": "In our tests on 74 crystals, none a known magnet or with a U, 83 quadrupole couplings lay typically 10% from the measured ones, but small ones can be far off, and in four salts with nearly degenerate d orbitals Fe's Mössbauer splittings were mostly 1.6 to 3 times too large."}, "notes": ["The gradients are for atoms at rest. Vzz is the tensor's principal value of largest size. A coupling is the size of eQVzz/h, for the isotope's tabulated quadrupole moment Q (Stone, IAEA, INDC(NDS)-0833, 2021). A site's number counts its element's sites in the structure's order.", "The gradients are those of the magnetic state, whose order, uneven filling of the orbitals or slight distortion can give a site a gradient or an asymmetry that the structure's symmetry forbids. Where it makes a site's atoms differ, the largest is given. An NQR line leaves out the hyperfine field of that order, which would split it.", "The remaining notes are on the crystal's structure and ground state.", "Without a U, r²SCAN+rVV10 can turn an insulating oxide or halide with moments into a metal.", "r²SCAN+rVV10 can give a metal moments that are too large, or that the real one lacks, and can choose the wrong order."], "caution": "Some of these results are doubtful; see the notes after them.", "values": {"sites": {"Ni": {"Vzz_1e21_V_per_m2": 0.0}, "Zr": {"Vzz_1e21_V_per_m2": -4.4, "asymmetry": 0.0, "isotope": "91Zr", "quadrupole_coupling_size_MHz": 18.7, "highest_NQR_line_MHz": 5.62}, "Br1": {"Vzz_1e21_V_per_m2": 25.3, "asymmetry": 0.0, "Vzz_axis": "along ⟨100⟩ (towards a neighbouring Zr)", "isotope": "79Br", "quadrupole_coupling_size_MHz": 189, "highest_NQR_line_MHz": 94.5}, "Br2": {"Vzz_1e21_V_per_m2": -12.4, "asymmetry": 0.02, "Vzz_axis": "along ⟨100⟩", "isotope": "79Br", "quadrupole_coupling_size_MHz": 92.2, "highest_NQR_line_MHz": 46.1}}}, "structure": {"cell": {"a": 10.672}, "sites": [["Ni", "2a", 0, 0, 0], ["Zr", "12e", 0.2351, 0, 0], ["Br", "6b", 0, 0.5, 0.5], ["Br", "24h", 0, 0.2507, 0.2507]], "relaxed_in": "r²SCAN+rVV10", "starting_structure": "a guess, made by putting other elements into another crystal's structure, and relaxing or resizing it with learned potentials"}, "ground_state": {"method": "r²SCAN+rVV10", "program": "dft", "energy_above_hull_meV_per_atom": 0, "magnetic_order": "ferromagnetic"}, "notes_on_the_results": {"notes": ["By Löwdin's projections, Br1's p orbital along the axis of Vzz holds 1.70 electrons, and the two across it 1.90 each on average; Br2's p orbital along the axis of Vzz holds 1.84 electrons, and the two across it 1.73 each on average. These counts move charge from anions to cations, so they compare only between sites with like neighbours, and to about 0.03 electron. In our tests such counts followed large changes of a gradient, but not always those of about 10%.", "At Zr, a coarser mesh of k-points may change the gradient by up to a quarter, or by 0.04 × 10²¹ V/m² where it is small.", "The remaining notes are on the crystal's structure and ground state.", "The ground state's Fermi level lies about 0.2 eV above a gap of about 0.8 eV, with 1 electron between them for every 22 atoms."]}, "run_times": {"this_property": ["r²SCAN+rVV10 single point with electric field gradients, 2 runs (22 atoms, spin-polarised): 24 s (7×7×7 k-mesh) and 24 s (6×6×6 k-mesh) on 16 vCPUs (AMD EPYC).", "r²SCAN+rVV10 single point (22 atoms, 6×6×6 k-mesh, spin-polarised): 26 s on 16 vCPUs (AMD EPYC).", "Together these used 20 vCPU-minutes."]}}